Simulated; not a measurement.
{"material": "amorphous Al₂Ba₂O₅ on monolayer MoS₂", "family": "amorphous insulators on monolayer channels", "design": {"channel": "MoS2", "host": "Al", "guest": "Ba", "share": 0.5, "nitrogen": 0}, "what": "one cell of amorphous Al₂Ba₂O₅", "formula": "Al24Ba24O60", "method": "Quenched from the melt with the learned potential PET-MAD, which also gave the vibrations, and relaxed with its cell in r²SCAN (our DFT code). The gap with vibrations is from one snapshot, so its difference from the gap at rest is noisy. A gap is at Γ. It passes over one filled level for every 20 anions, and up to as many empty ones that are spread over fewer than ten atoms. Our DFT code is version 0.2.0, and VASP is version 6.6.1, in our patched build r10. PET-MAD gives forces in two ways, as the gradient of its energy and by a quicker direct prediction, which needn't agree with it. This cell was quenched with the gradient, and the glasses in the method's own check against measurements with the direct forces. The optical permittivity is from r²SCAN in VASP.", "check_against_measurements": {"summary": "This method failed its check, against 20 barriers for holes by photoemission on MoS₂ and WS₂ of one or more layers. A change of insulator was 1.31 eV off (root mean square), where 0.5 was allowed and predicting no change gives 1.28. The values were 1.0 eV off, and the worst, one each of TiO₂ and ZnO, 2.5 eV. Three changes of channel on silica were 0.95 eV off, against 0.57. Six conduction edges by internal photoemission were from 0.4 eV too low to 1.4 eV too high. These figures are from before hydrogen was tethered to the anions in the melt. The channel's gap, which the barrier for electrons subtracts, is unchecked, as are the density, the permittivity and the bonds.", "properties": {}}, "caveats": ["By our own rule, a cell is partly crystallised if its cations' strongest Bragg peak is over half a perfect crystal's. Glassy ones have 0.15 to 0.4 of it, and some lie between.", "The hybrid's gaps of these glasses can miss those of real films by about 2 eV either way. Silica's is 9.9 eV against a measured 8.9 (Afanas'ev and Stesmans, 2000)."], "quench_ps": 14.1, "partly_crystallised": false, "density_g_cm3": 4.363, "optical_permittivity_zz": 3.014, "gap_ev": {"r2scan": 3.718, "hse06": 4.66, "dielectric_dependent_pbe0": 6.122, "dielectric_dependent_pbe0_with_vibrations": 5.977}, "cations": {"Al": {"anions_around": 4.0, "median_bond_angstrom": 1.767}, "Ba": {"anions_around": 5.958, "median_bond_angstrom": 2.744}}, "largest_force_left_ev_angstrom": 0.018, "structure_from_learned_potential": {"lattice_angstrom": [[12.35, 0.0, 0.0], [0.0, 12.35, 0.0], [0.0, 0.0, 12.35]], "sites_fractional": [["O", 0.066, 0.6447, 0.3381], ["Al", 0.1562, 0.91, 0.1108], ["O", 0.166, 0.4645, 0.248], ["O", 0.6776, 0.4301, 0.5052], ["Al", 0.1657, 0.488, 0.109], ["Al", 0.6845, 0.602, 0.9957], ["O", 0.1358, 0.2186, 0.8478], ["Ba", 0.9501, 0.2703, 0.3959], ["Al", 0.4637, 0.9003, 0.7218], ["O", 0.6663, 0.2522, 0.0151], ["O", 0.3534, 0.8221, 0.6859], ["Ba", 0.1892, 0.4296, 0.853], ["Al", 0.95, 0.8309, 0.7445], ["Ba", 0.4595, 0.6521, 0.1958], ["O", 0.941, 0.8549, 0.8825], ["O", 0.9567, 0.9628, 0.6896], ["Al", 0.3266, 0.8668, 0.2967], ["Al", 0.7227, 0.1542, 0.9279], ["O", 0.7826, 0.848, 0.1449], ["O", 0.8202, 0.0824, 0.0007], ["O", 0.5083, 0.3139, 0.1858], ["O", 0.7767, 0.5985, 0.1095], ["O", 0.0882, 0.4316, 0.4578], ["O", 0.0696, 0.7715, 0.6869], ["O", 0.3763, 0.6686, 0.9987], ["Al", 0.5053, 0.0832, 0.8112], ["Ba", 0.3745, 0.188, 0.6131], ["Ba", 0.4785, 0.65, 0.8309], ["O", 0.5111, 0.0304, 0.6717], ["O", 0.2741, 0.7324, 0.2909], ["O", 0.7957, 0.1345, 0.5683], ["O", 0.0509, 0.4601, 0.0314], ["O", 0.9555, 0.6144, 0.8062], ["Al", 0.3982, 0.4741, 0.6296], ["Ba", 0.1761, 0.2083, 0.0763], ["Ba", 0.2103, 0.9044, 0.8046], ["Ba", 0.9421, 0.75, 0.4787], ["O", 0.1691, 0.6663, 0.8728], ["O", 0.8416, 0.3571, 0.6261], ["O", 0.7804, 0.2023, 0.7986], ["Ba", 0.2008, 0.0765, 0.3714], ["O", 0.6702, 0.7126, 0.2931], ["Al", 0.2421, 0.6999, 0.9935], ["Ba", 0.9654, 0.6714, 0.013], ["O", 0.2912, 0.4983, 0.5394], ["O", 0.4693, 0.2169, 0.7995], ["O", 0.7587, 0.6668, 0.8944], ["O", 0.8364, 0.5857, 0.4971], ["Ba", 0.9812, 0.067, 0.8858], ["Al", 0.145, 0.7072, 0.2365], ["O", 0.7341, 0.302, 0.2412], ["Ba", 0.2771, 0.7248, 0.524], ["Al", 0.8216, 0.6419, 0.7712], ["Al", 0.6355, 0.2474, 0.1558], ["O", 0.7421, 0.5512, 0.6957], ["O", 0.468, 0.3661, 0.5555], ["Al", 0.1618, 0.4487, 0.5761], ["Ba", 0.6455, 0.9267, 0.3049], ["O", 0.5807, 0.8212, 0.7283], ["Al", 0.0587, 0.5003, 0.3354], ["O", 0.2287, 0.8418, 0.0081], ["O", 0.6157, 0.716, 0.0577], ["Ba", 0.7409, 0.5118, 0.3095], ["Ba", 0.722, 0.9732, 0.6867], ["O", 0.5126, 0.511, 0.3634], ["O", 0.9838, 0.1847, 0.6713], ["O", 0.6036, 0.5017, 0.9416], ["Ba", 0.4226, 0.9574, 0.0609], ["Al", 0.7913, 0.4804, 0.58], ["O", 0.3825, 0.1898, 0.3457], ["O", 0.1613, 0.0876, 0.6432], ["Al", 0.1218, 0.2142, 0.709], ["O", 0.7788, 0.909, 0.4905], ["O", 0.3927, 0.4626, 0.7681], ["O", 0.1836, 0.3214, 0.6421], ["Al", 0.446, 0.1854, 0.2176], ["Al", 0.8452, 0.2255, 0.6709], ["Ba", 0.3402, 0.4004, 0.3407], ["Al", 0.0242, 0.0559, 0.6107], ["Al", 0.7186, 0.7243, 0.1622], ["Al", 0.0836, 0.6468, 0.7575], ["O", 0.2982, 0.9119, 0.4272], ["O", 0.0728, 0.8203, 0.1849], ["O", 0.0896, 0.0177, 0.0511], ["Ba", 0.6455, 0.2239, 0.4111], ["Al", 0.5445, 0.4746, 0.4933], ["O", 0.626, 0.0581, 0.8815], ["O", 0.7957, 0.0888, 0.3485], ["Ba", 0.7326, 0.8734, 0.9475], ["O", 0.5015, 0.5717, 0.5929], ["O", 0.172, 0.6366, 0.1077], ["O", 0.4182, 0.9712, 0.8446], ["O", 0.938, 0.4447, 0.2879], ["Al", 0.8412, 0.0352, 0.4684], ["Ba", 0.9152, 0.0174, 0.1818], ["O", 0.1274, 0.5453, 0.6729], ["O", 0.8317, 0.7661, 0.6941], ["O", 0.0297, 0.1957, 0.2271], ["Ba", 0.4505, 0.347, 0.9841], ["O", 0.5787, 0.122, 0.2133], ["O", 0.3697, 0.1523, 0.104], ["Ba", 0.9015, 0.3447, 0.1123], ["Ba", 0.659, 0.7134, 0.559], ["Ba", 0.6272, 0.3809, 0.7694], ["O", 0.4577, 0.8595, 0.2444], ["O", 0.9872, 0.0398, 0.4755], ["O", 0.2721, 0.416, 0.051], ["O", 0.2539, 0.9546, 0.2066]]}, "structure_after_r2scan": {"lattice_angstrom": [[12.607, -0.159, -0.126], [-0.159, 12.362, -0.123], [-0.126, -0.123, 11.978]], "sites_fractional": [["O", 0.0694, 0.648, 0.3429], ["Al", 0.1561, 0.9147, 0.1128], ["O", 0.1659, 0.4697, 0.2522], ["O", 0.6723, 0.4183, 0.5096], ["Al", 0.1698, 0.4933, 0.1106], ["Al", 0.6855, 0.604, 0.9962], ["O", 0.1407, 0.2191, 0.8529], ["Ba", 0.9414, 0.2774, 0.398], ["Al", 0.4666, 0.8935, 0.7145], ["O", 0.6646, 0.2513, 0.0117], ["O", 0.3547, 0.8124, 0.685], ["Ba", 0.189, 0.4352, 0.8526], ["Al", 0.9506, 0.831, 0.7442], ["Ba", 0.4607, 0.6596, 0.2002], ["O", 0.9377, 0.8574, 0.886], ["O", 0.9588, 0.9615, 0.6873], ["Al", 0.3269, 0.8729, 0.309], ["Al", 0.7268, 0.1549, 0.927], ["O", 0.789, 0.8464, 0.1538], ["O", 0.8218, 0.086, 0.0041], ["O", 0.5118, 0.3126, 0.1868], ["O", 0.777, 0.6002, 0.1139], ["O", 0.0818, 0.4323, 0.4581], ["O", 0.0671, 0.7721, 0.6864], ["O", 0.3756, 0.6962, 0.003], ["Al", 0.5139, 0.0799, 0.8021], ["Ba", 0.3753, 0.1744, 0.5998], ["Ba", 0.4759, 0.6496, 0.8319], ["O", 0.5161, 0.0215, 0.6594], ["O", 0.2745, 0.7372, 0.3006], ["O", 0.7975, 0.1307, 0.5706], ["O", 0.0582, 0.4558, 0.0294], ["O", 0.955, 0.6157, 0.8055], ["Al", 0.3959, 0.4657, 0.632], ["Ba", 0.1773, 0.2168, 0.0798], ["Ba", 0.2168, 0.9097, 0.7933], ["Ba", 0.9288, 0.7478, 0.4712], ["O", 0.1685, 0.6652, 0.8728], ["O", 0.8472, 0.3536, 0.6173], ["O", 0.7882, 0.2081, 0.8024], ["Ba", 0.1927, 0.0786, 0.3688], ["O", 0.6716, 0.712, 0.3029], ["Al", 0.241, 0.7096, 0.9937], ["Ba", 0.9651, 0.675, 0.0183], ["O", 0.2917, 0.4964, 0.539], ["O", 0.4793, 0.2125, 0.7887], ["O", 0.7628, 0.6682, 0.8966], ["O", 0.8292, 0.5778, 0.4913], ["Ba", 0.982, 0.0689, 0.8894], ["Al", 0.1478, 0.7117, 0.2413], ["O", 0.7345, 0.2971, 0.2446], ["Ba", 0.2546, 0.7187, 0.5256], ["Al", 0.8231, 0.6419, 0.7701], ["Al", 0.634, 0.2451, 0.1551], ["O", 0.7453, 0.5443, 0.6979], ["O", 0.4599, 0.3586, 0.5512], ["Al", 0.1633, 0.448, 0.5743], ["Ba", 0.6463, 0.9293, 0.3022], ["O", 0.58, 0.8152, 0.7235], ["Al", 0.0572, 0.5031, 0.3348], ["O", 0.2206, 0.8504, 0.0022], ["O", 0.6197, 0.7174, 0.0613], ["Ba", 0.7335, 0.5026, 0.3043], ["Ba", 0.7247, 0.9644, 0.6849], ["O", 0.5147, 0.5144, 0.3682], ["O", 0.9863, 0.1849, 0.6734], ["O", 0.6006, 0.5038, 0.9424], ["Ba", 0.4175, 0.9536, 0.0611], ["Al", 0.7899, 0.4744, 0.5789], ["O", 0.3772, 0.1911, 0.3427], ["O", 0.1586, 0.0885, 0.6398], ["Al", 0.1248, 0.2149, 0.7096], ["O", 0.779, 0.9079, 0.4849], ["O", 0.3866, 0.4563, 0.7746], ["O", 0.1829, 0.3225, 0.6413], ["Al", 0.4445, 0.185, 0.2148], ["Al", 0.8505, 0.2262, 0.6725], ["Ba", 0.3436, 0.4012, 0.3314], ["Al", 0.0224, 0.0565, 0.6078], ["Al", 0.7222, 0.7237, 0.1705], ["Al", 0.0808, 0.6475, 0.7563], ["O", 0.2897, 0.9219, 0.4392], ["O", 0.0769, 0.8222, 0.188], ["O", 0.0909, 0.0245, 0.0612], ["Ba", 0.6467, 0.2167, 0.4164], ["Al", 0.5434, 0.4649, 0.4977], ["O", 0.634, 0.0559, 0.8733], ["O", 0.7918, 0.0884, 0.3442], ["Ba", 0.734, 0.8741, 0.9523], ["O", 0.5071, 0.5571, 0.6067], ["O", 0.1746, 0.6418, 0.1087], ["O", 0.4248, 0.9712, 0.8386], ["O", 0.9361, 0.4514, 0.282], ["Al", 0.8399, 0.0351, 0.4654], ["Ba", 0.9201, 0.0205, 0.1873], ["O", 0.1286, 0.5489, 0.6693], ["O", 0.8338, 0.7631, 0.6894], ["O", 0.0246, 0.2056, 0.2247], ["Ba", 0.4459, 0.3411, 0.9785], ["O", 0.5725, 0.1202, 0.2108], ["O", 0.3686, 0.1542, 0.0949], ["Ba", 0.9042, 0.3425, 0.1062], ["Ba", 0.6519, 0.7024, 0.5476], ["Ba", 0.6286, 0.3788, 0.7713], ["O", 0.4557, 0.8634, 0.2593], ["O", 0.9829, 0.0424, 0.4682], ["O", 0.2799, 0.4268, 0.0588], ["O", 0.2583, 0.9547, 0.21]]}, "run_times": ["r²SCAN and HSE06 on the channel in our DFT code, 2 runs (3 to 12 atoms): 8 to 30 s each on 16 vCPUs (AMD EPYC, Intel Xeon).", "melt and quench of the film with PET-MAD, 16 runs (129 atoms): 1,445 to 2,740 s each on 4 vCPUs (AMD EPYC, Intel Xeon).", "relaxation of the sheet on the film with PET-MAD and D3, 16 runs (165 atoms): 342 to 574 s each on 4 vCPUs (AMD EPYC).", "r²SCAN+rVV10 relaxation of the stack in our DFT code, 16 runs (165 atoms): 87 to 425 s each on 16 vCPUs (AMD EPYC, Intel Xeon).", "melt, quench and vibrations of the glass with PET-MAD, on its energy's gradient, 6 runs (108 atoms): 2,000 to 3,455 s each on 4 vCPUs (AMD EPYC, Intel Xeon).", "r²SCAN relaxation of the glass in our DFT code, 6 runs (108 atoms): 243 to 555 s each on 16 vCPUs (AMD EPYC, Intel Xeon).", "levels of the glass in our DFT code, once with HSE06 and twice with dielectric-dependent PBE0, 6 runs (108 atoms): 201 to 757 s each on 16 vCPUs (AMD EPYC, Intel Xeon)."]}